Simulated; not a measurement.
{"formula": "RbTlSrCl6", "space_group": "P-31c", "property": "relaxed structure and formation energy", "method": {"name": "r²SCAN+rVV10", "program": "our DFT code"}, "notes": ["A learned potential took the relaxation's first steps, and DFT finished it. No distortion of lower symmetry was looked for, except any that an order of spins or orbitals brings, so the crystal may be unstable against one.", "The values with spin–orbit coupling rest on a further run, with no atom moved. All the others leave it out. In our tests on six compounds, our DFT code and VASP differed by 0.01 eV per atom on average in the coupling's effect on the formation energy.", "The hull is built from a list of measured and predicted phases of these elements, in the same method. Most of those were relaxed by a learned potential and then loosely by DFT, which in a few left the potential's cell as it was.", "Without spin–orbit coupling, which lowers free atoms of Tl, Pb, Bi and Po, the cohesive energy is too high.", "Our list of phases has no other structure of this formula, so none was compared.", "The gap of a halide in r²SCAN+rVV10 is typically 25 to 35% too narrow, by our tests."], "values": {"formation_energy_eV_per_atom": -1.885, "energy_above_hull_meV_per_atom": 55, "cohesive_energy_eV_per_atom": 3.33, "band_gap_eV": 3.06, "gap_is_direct": false, "least_direct_gap_eV": 3.1, "density_g_per_cm3": 3.27, "volume_Å3_per_atom": 33.32, "magnetic_order": "none", "formation_energy_with_spin_orbit_eV_per_atom": -1.875, "band_gap_with_spin_orbit_eV": 3.07, "least_direct_gap_with_spin_orbit_eV": 3.1, "dimensions_of_bonding": 3, "is_polar": false, "nearest_neighbours_Å": {"Tl–Cl": 2.61, "Sr–Cl": 2.89, "Rb–Cl": 3.23}, "neighbours": {"Rb": "6 Cl at 3.23 Å [RbCl₆ octahedron]", "Tl": "6 Cl at 2.61 Å [TlCl₆ octahedron, angles 86 to 96°]", "Sr": "6 Cl at 2.89 Å [SrCl₆ octahedron, angles 76 to 96°]", "Cl": "1 Tl at 2.61 Å, 1 Sr at 2.89 Å and 1 Rb at 3.23 Å"}, "lowest_mixture_of_other_formulas": [{"formula": "Rb3Tl2Cl9", "space_group": "R-3c", "share_of_atoms": 0.518, "formation_energy_eV_per_atom": -1.59, "structure_is_by_analogy": true}, {"formula": "SrCl2", "space_group": "Pnma", "share_of_atoms": 0.333, "formation_energy_eV_per_atom": -2.932, "structure_is_by_analogy": true}, {"formula": "TlCl3", "space_group": "C2/m", "share_of_atoms": 0.148, "formation_energy_eV_per_atom": -0.939, "structure_is_from": "the Materials Project"}], "energy_above_that_mixture_meV_per_atom": 55}, "structure": {"cell": {"a": 7.239, "c": 13.217}, "sites": [["Rb", "2b", 0, 0, 0], ["Tl", "2c", "1/3", "2/3", 0.25], ["Sr", "2d", "2/3", "1/3", 0.25], ["Cl", "12i", 0.0296, 0.387, 0.1347]], "relaxed_in": "r²SCAN+rVV10", "before_relaxation": {"source": "a calculated one from the Alexandria database", "space_group": "P-31c", "cell": {"a": 7.336, "c": 13.965}, "sites": [["Rb", "2b", 0, 0, 0], ["Tl", "2c", "1/3", "2/3", 0.25], ["Sr", "2d", "2/3", "1/3", 0.25], ["Cl", "12i", 0.0282, 0.3843, 0.1403]]}}, "notes_on_the_results": {"notes": ["Through its 6 Cl, Tl shares edges with 3 Sr. Through its 6 Cl, Sr shares edges with 3 Tl. That count leaves out Rb.", "The formation energy is relative to bcc Rb, hcp Tl, fcc Sr (ferromagnetic in r²SCAN+rVV10, unlike the real metal; the moments lower that metal by about 8 meV per Sr atom) and Cl₂ molecules.", "The SrCl₂ in the mixture lies 9 meV per atom below a measured form, which is in space group Fm-3m (COD 1541509).", "No moments survive from a start with parallel spins.", "The band gap is indirect, from a point near k = (0.61, −0.28, 0.42) to Γ. The least direct gap lies at Γ. Here k is in the reciprocal axes of the conventional cell."], "on_the_method": {"known_error": "On compounds with a large volume per atom in our tests, it missed measured formation enthalpies by 0.06 eV per atom and volumes by 1.7% on average. Its competing phases and elements may have used any of our builds. Put on one zero, their energies agreed within 0.13 meV per atom in nine of ten, but about one magnetic run in fifty ended in another state."}}, "run_times": {"relaxation_and_ground_state": ["The learned potential PET-MAD, first guess at the structure, which DFT may not use (18 atoms): 13 s on 4 vCPUs (AMD EPYC).", "Our DFT code, r²SCAN+rVV10 single point, 2 runs (18 atoms): 4 s (75 k-points) and 14 s (32 k-points, spin-polarised) on 16 vCPUs.", "Our DFT code, r²SCAN+rVV10 single point (18 atoms, 12 k-points): 13 s on 4 vCPUs (Intel Xeon).", "Our DFT code, r²SCAN+rVV10 relaxation, 2 runs (18 atoms, 32 k-points): 4 s (2 steps) and 8 s (7 steps) on 16 vCPUs (AMD EPYC).", "Our DFT code, r²SCAN+rVV10 single point with band energies, 2 runs (18 atoms, 32 k-points): 4 s (bands at 9 k-points) and 12 s (bands at 25 k-points) on 16 vCPUs.", "Our DFT code, r²SCAN+rVV10+SOC single point with band energies (18 atoms, 12 k-points, bands at 8 k-points): 20 s on 16 vCPUs (Intel Xeon).", "Together these used 19 vCPU-minutes."]}}